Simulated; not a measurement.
{"material": "amorphous Zn₆₃Al₂₂W₁₀Mg₅ oxide", "nominal_atomic_percent": {"Al": 9.52, "Mg": 2.16, "O": 56.71, "W": 4.33, "Zn": 27.27}, "how_its_cells_were_made": "The learned potential PET-MAD-S 1.6 cooled 6 melts of about 99 atoms (starting temperature 2900 to 3300 K) at 65 to 72 K/ps, with its pressure corrected to DFT's, to 45% of their starting temperature, and then to 300 K in a few ps. VASP, in r²SCAN+rVV10 without spin, then relaxed each glass's atoms and volume at 0 K. Springs kept the hot anions from pairing. So fast a quench leaves more disorder than a real glass has, and the composition may really crystallise or unmix.", "cell": "Number 3 of 6. One cell's values scatter about the glass's.", "atoms_in_the_cell": {"Al": 8, "Mg": 2, "O": 56, "W": 5, "Zn": 27}, "structure": {"method": "A learned potential's quench, last relaxed in r²SCAN+rVV10 by our DFT code.", "cubic_cell_side_angstrom": 10.53, "positions_angstrom": {"Al": [[10.21, 4.95, 1.85], [9.61, 7.49, 7.5], [8.37, 7.55, 1.74], [1.29, 3.66, 4.16], [9.35, 10.43, 6.32], [6.11, 2.54, 5.7], [0.42, 2.96, 10.09], [2.43, 9.15, 1.72]], "Mg": [[4.57, 9.4, 9.67], [5.16, 3.36, 0.96]], "O": [[3.81, 5.85, 9.07], [8.66, 0.61, 2.0], [6.23, 7.06, 5.11], [4.96, 3.02, 9.49], [9.92, 0.05, 4.66], [4.6, 1.65, 5.84], [0.65, 6.76, 7.16], [3.6, 6.9, 6.49], [10.45, 3.79, 8.65], [7.67, 3.36, 9.48], [1.44, 6.62, 9.78], [8.58, 8.68, 0.37], [6.55, 5.92, 7.63], [0.6, 5.08, 3.37], [9.73, 1.36, 7.21], [2.43, 1.29, 7.73], [2.87, 4.26, 4.65], [0.84, 7.56, 4.5], [4.76, 9.42, 6.06], [6.96, 6.75, 1.12], [3.04, 9.38, 8.09], [7.54, 2.38, 4.64], [1.99, 2.14, 10.15], [7.58, 0.43, 9.16], [2.1, 7.44, 1.53], [3.46, 4.72, 1.03], [1.02, 9.91, 2.46], [9.83, 6.61, 1.46], [6.47, 1.81, 0.6], [5.99, 8.38, 8.71], [8.6, 7.11, 6.13], [3.74, 9.6, 2.91], [9.01, 6.71, 8.98], [5.73, 9.8, 0.79], [0.78, 4.15, 0.77], [4.05, 6.63, 3.45], [3.21, 10.1, 0.46], [7.62, 10.11, 5.96], [0.44, 9.68, 10.05], [2.39, 0.04, 5.42], [9.77, 9.23, 7.52], [8.84, 3.89, 1.94], [1.45, 2.31, 3.08], [5.07, 0.55, 8.36], [4.07, 1.9, 1.83], [8.41, 4.49, 6.75], [8.46, 8.37, 3.28], [0.3, 3.2, 5.48], [4.36, 7.48, 0.42], [6.75, 2.33, 7.3], [5.77, 4.41, 2.49], [6.05, 0.42, 3.28], [8.25, 5.38, 4.37], [2.34, 4.01, 7.62], [5.8, 4.3, 5.46], [9.86, 1.65, 10.41]], "W": [[6.5, 2.03, 9.09], [3.06, 6.26, 0.12], [7.13, 5.62, 5.93], [4.84, 0.25, 2.03], [3.66, 0.26, 6.64]], "Zn": [[10.42, 7.75, 10.4], [10.32, 8.87, 3.64], [9.99, 6.24, 4.73], [7.49, 3.99, 3.25], [4.94, 6.98, 7.9], [7.31, 7.48, 9.8], [2.03, 0.15, 9.48], [7.58, 8.46, 4.96], [4.41, 7.83, 4.94], [5.4, 6.54, 2.06], [9.01, 2.82, 5.98], [2.29, 2.82, 1.45], [8.37, 2.34, 1.01], [9.63, 0.23, 8.96], [0.93, 2.55, 7.18], [1.08, 5.31, 8.35], [10.34, 0.14, 1.14], [8.7, 4.76, 8.66], [2.04, 6.61, 3.34], [7.58, 10.31, 0.59], [3.26, 2.81, 8.78], [8.07, 0.66, 3.81], [1.17, 0.69, 4.01], [6.49, 9.84, 7.51], [4.46, 4.65, 3.8], [3.11, 5.09, 6.32], [2.09, 7.95, 7.27]]}}, "density": {"method": "The volume that VASP's r²SCAN+rVV10 gave after the learned potential's quench.", "known_error": "It was 4% from the measured density (root mean square) in 45 oxide glasses and dense films.", "g_per_cm3": 5.47}, "thermal_conductivity": {"method": "Calculated by the harmonic theory of Allen and Feldman, in r²SCAN+rVV10 without spin, by our plane-wave PAW DFT code. That relaxed the cell's atoms again at its volume, to 0.003 eV/Å, and found its force constants by perturbation theory, at 500 eV and Γ. They were interpolated to 4×4×4 wavevectors, with the long-ranged forces of the Born charges. A mode's diffusivity sums its couplings to the others by the heat flux, and we gave that sum's delta function a Gaussian's standard deviation of 1.1 meV, which is four spacings of the lower half of the modes. The modes have Bose–Einstein statistics, and the structure is frozen at every temperature. Anharmonicity, the long free paths of sound waves, any electrons' heat and a film's interfaces are left out.", "known_error": "It usually reads low, and it failed its check on films. For about 55 bulk oxide glasses at room temperature, it gave a median 0.8 of the measured value, and 0.65 to 1.1 for eight in ten. About a quarter of those were measured as diffusivities, which we multiplied by our own heat capacities. For 19 oxide and nitride films the median was 0.8 too, but that range was 0.5 to 1.6, and it predicted the changes between one laboratory's films no better than assuming none. In–Zn and In–Ga–Zn oxides read 0.45 to 0.75, and no oxide of Hf or Zr could be checked. Other temperatures are nearly unchecked, and the cold values can be much lower still, as Si₃N₄'s was at 100 K.", "at_300_k_w_per_m_k": 0.75, "along_x_y_and_z_at_300_k_w_per_m_k": [0.798, 0.74, 0.712], "by_temperature_w_per_m_k": {"100 K": 0.428, "150 K": 0.557, "200 K": 0.644, "250 K": 0.706, "300 K": 0.75, "400 K": 0.806, "500 K": 0.837, "600 K": 0.857}}, "dielectric_response": {"method": "Perturbation theory in r²SCAN+rVV10 by our DFT code, on a shifted 2×2×2 mesh, with the ions' part from the harmonic modes at Γ. One soft mode can dominate that part in a cell.", "known_error": "These weren't themselves checked against measurements. In 356 oxide cells both constants were a median 2% above those of a method in VASP, whose static constant erred by about 25% against measured oxides. That one was 1.6 to 1.8 times too high for five of nine films with much La or Zr, and only 0.4 to 0.6 of the four highest measured constants, those of Nb₂O₅, SrTa₂O₆, LaLuO₃ and a bismuth borate.", "electronic_dielectric_constant": 3.83, "static_dielectric_constant": 14.3, "mean_born_charges_e": {"Al": 2.73, "Mg": 2.1, "O": -2.02, "W": 5.78, "Zn": 2.16}}, "run_times": ["r²SCAN+rVV10 relaxation, perturbation theory with a field and Allen–Feldman sums in our DFT code (98 atoms): 465 s on 16 vCPUs (AMD EPYC)."]}